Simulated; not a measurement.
{"material": "amorphous La₀.₆Ta₀.₄O₁.₉ on 4H-SiC", "family": "amorphous insulators on GaN and silicon carbide", "design": {"channel": "4H-SiC", "host": "La", "guest": "Ta", "share": 0.4, "nitrogen": 0}, "what": "one periodic stack of amorphous La₀.₆Ta₀.₄O₁.₉ and 4H-SiC(0001), with two interfaces", "formula": "La18Ta12C120H24O69Si120", "method": "Quenched from the melt with the learned potential PET-MAD, and partly relaxed in r²SCAN with the channel's inner planes held. The barriers use this stack's line-up, HSE06 edges for the channel, and dielectric-dependent PBE0 edges for the vibrating glass. The channel is two mirrored halves, whose backs are capped with hydrogen and face each other across a gap.", "check_against_measurements": {"summary": "Barriers for holes were compared with 18 photoemission values from three groups, mostly of simple oxides on GaN. A change of insulator within one group's values was 0.63 eV off, against 1.03 eV for predicting no change, but among the metal oxides alone it was hardly better than predicting no change. Barriers for electrons failed the same check (1.6 eV off, no better than no change), and oxynitrides, the interface's own dipole and the other properties are unchecked.", "properties": {"barrier for holes": {"bar": "missed, with an error in a change of 0.63 eV, where 0.5 was allowed and predicting no change gives 1.03", "least_change_taken_as_resolved": "0.65 eV"}}, "failed": {"barrier for electrons": "an error in a change of 1.63 eV, against a bar of 0.50 and 1.60 for predicting no change"}}, "known_limit": "Against 12 measured cases on GaN and SiC, ten of this method's conduction edges were within about 0.8 eV, as often high as low. MgO's was about 3 eV too low, and that of an oxide of Al and Ti 1.5 eV too high. So a change in the barrier for electrons between insulators was no better than predicting none.", "caveats": ["By our own rule, a cell is partly crystallised if its cations' strongest Bragg peak is over half a perfect crystal's. Glassy ones have 0.15 to 0.4 of it, and some lie between.", "The hybrid's gaps of these glasses can miss those of real films by about 2 eV either way. Silica's is 9.9 eV against a measured 8.9 (Afanas'ev and Stesmans, 2000), and MgO's barriers on GaN are 2.3 eV for holes and 0.1 for electrons, against a measured 1.2 and 2.8 (Supardan and colleagues, 2019)."], "quench_ps": 13.8, "partly_crystallised": false, "strongest_bragg_peak_of_the_cations": 0.447, "barriers_ev": {"electrons": 0.134, "holes": 2.603}, "r2scan_gap_at_one_k_point_ev": 2.16, "largest_force_left_ev_angstrom": 0.055, "structure_from_learned_potential": {"lattice_angstrom": [[9.228, 5.328, 0.0], [-9.228, 5.328, 0.0], [0.0, 0.0, 45.143]], "sites_fractional": [["Si", 0.9944, 0.4957, 0.6081], ["Si", 0.1691, 0.8343, 0.605], ["Si", 0.0029, 0.9981, 0.6066], ["Si", 0.1668, 0.3363, 0.6095], ["Si", 0.3388, 0.6693, 0.6076], ["Si", 0.3348, 0.1664, 0.6068], ["Si", 0.4974, 0.498, 0.6064], ["Si", 0.6721, 0.8368, 0.6067], ["Si", 0.5079, 0.0039, 0.6078], ["Si", 0.6624, 0.3368, 0.6072], ["Si", 0.8306, 0.6646, 0.6059], ["Si", 0.8402, 0.166, 0.6079], ["C", 0.1666, 0.6645, 0.5943], ["C", 0.3375, 0.0009, 0.5933], ["C", 0.1676, 0.1681, 0.5943], ["C", 0.3327, 0.5003, 0.5936], ["C", 0.5039, 0.8362, 0.5933], ["C", 0.4976, 0.3329, 0.5922], ["C", 0.6655, 0.6656, 0.5932], ["C", 0.8383, 0.0008, 0.5928], ["C", 0.6723, 0.1716, 0.5944], ["C", 0.8314, 0.4998, 0.5932], ["C", 0.9997, 0.831, 0.5926], ["C", 0.0019, 0.3342, 0.5936], ["Si", 0.1666, 0.6657, 0.5517], ["Si", 0.3345, 0.0004, 0.5512], ["Si", 0.1666, 0.1675, 0.5518], ["Si", 0.3327, 0.4997, 0.5516], ["Si", 0.5005, 0.8339, 0.5515], ["Si", 0.4994, 0.3331, 0.5509], ["Si", 0.6662, 0.6663, 0.5512], ["Si", 0.8343, 0.0005, 0.5512], ["Si", 0.6679, 0.1677, 0.5519], ["Si", 0.8329, 0.4996, 0.5512], ["Si", 0.9996, 0.8329, 0.5508], ["Si", 0.0004, 0.3335, 0.5517], ["C", 0.1667, 0.5, 0.5375], ["C", 0.3333, 0.8333, 0.5375], ["C", 0.1667, 1.0, 0.5375], ["C", 0.3333, 0.3333, 0.5375], ["C", 0.5, 0.6667, 0.5375], ["C", 0.5, 0.1667, 0.5375], ["C", 0.6667, 0.5, 0.5375], ["C", 0.8333, 0.8333, 0.5375], ["C", 0.6667, 1.0, 0.5375], ["C", 0.8333, 0.3333, 0.5375], ["C", 0.0, 0.6667, 0.5375], ["C", 0.0, 0.1667, 0.5375], ["Si", 0.1667, 0.5, 0.4955], ["Si", 0.3333, 0.8333, 0.4955], ["Si", 0.1667, 1.0, 0.4955], ["Si", 0.3333, 0.3333, 0.4955], ["Si", 0.5, 0.6667, 0.4955], ["Si", 0.5, 0.1667, 0.4955], ["Si", 0.6667, 0.5, 0.4955], ["Si", 0.8333, 0.8333, 0.4955], ["Si", 0.6667, 1.0, 0.4955], ["Si", 0.8333, 0.3333, 0.4955], ["Si", 0.0, 0.6667, 0.4955], ["Si", 0.0, 0.1667, 0.4955], ["C", 0.1667, 0.6667, 0.4815], ["C", 0.3333, 0.0, 0.4815], ["C", 0.1667, 0.1667, 0.4815], ["C", 0.3333, 0.5, 0.4815], ["C", 0.5, 0.8333, 0.4815], ["C", 0.5, 0.3333, 0.4815], ["C", 0.6667, 0.6667, 0.4815], ["C", 0.8333, 0.0, 0.4815], ["C", 0.6667, 0.1667, 0.4815], ["C", 0.8333, 0.5, 0.4815], ["C", 0.0, 0.8333, 0.4815], ["C", 0.0, 0.3333, 0.4815], ["Si", 0.1667, 0.6667, 0.4397], ["Si", 0.3333, 0.0, 0.4397], ["Si", 0.1667, 0.1667, 0.4397], ["Si", 0.3333, 0.5, 0.4397], ["Si", 0.5, 0.8333, 0.4397], ["Si", 0.5, 0.3333, 0.4397], ["Si", 0.6667, 0.6667, 0.4397], ["Si", 0.8333, 0.0, 0.4397], ["Si", 0.6667, 0.1667, 0.4397], ["Si", 0.8333, 0.5, 0.4397], ["Si", 0.0, 0.8333, 0.4397], ["Si", 0.0, 0.3333, 0.4397], ["C", 1.0, 0.5, 0.4259], ["C", 0.1667, 0.8333, 0.4259], ["C", 0.0, 0.0, 0.4259], ["C", 0.1667, 0.3333, 0.4259], ["C", 0.3333, 0.6667, 0.4259], ["C", 0.3333, 0.1667, 0.4259], ["C", 0.5, 0.5, 0.4259], ["C", 0.6667, 0.8333, 0.4259], ["C", 0.5, 1.0, 0.4259], ["C", 0.6667, 0.3333, 0.4259], ["C", 0.8333, 0.6667, 0.4259], ["C", 0.8333, 0.1667, 0.4259], ["Si", 1.0, 0.5, 0.384], ["Si", 0.1667, 0.8333, 0.384], ["Si", 0.0, 0.0, 0.384], ["Si", 0.1667, 0.3333, 0.384], ["Si", 0.3333, 0.6667, 0.384], ["Si", 0.3333, 0.1667, 0.384], ["Si", 0.5, 0.5, 0.384], ["Si", 0.6667, 0.8333, 0.384], ["Si", 0.5, 1.0, 0.384], ["Si", 0.6667, 0.3333, 0.384], ["Si", 0.8333, 0.6667, 0.384], ["Si", 0.8333, 0.1667, 0.384], ["C", 0.1667, 0.6667, 0.37], ["C", 0.3333, 0.0, 0.37], ["C", 0.1667, 0.1667, 0.37], ["C", 0.3333, 0.5, 0.37], ["C", 0.5, 0.8333, 0.37], ["C", 0.5, 0.3333, 0.37], ["C", 0.6667, 0.6667, 0.37], ["C", 0.8333, 0.0, 0.37], ["C", 0.6667, 0.1667, 0.37], ["C", 0.8333, 0.5, 0.37], ["C", 0.0, 0.8333, 0.37], ["C", 0.0, 0.3333, 0.37], ["H", 0.1667, 0.6667, 0.3463], ["H", 0.3333, 0.0, 0.3463], ["H", 0.1667, 0.1667, 0.3463], ["H", 0.3333, 0.5, 0.3463], ["H", 0.5, 0.8333, 0.3463], ["H", 0.5, 0.3333, 0.3463], ["H", 0.6667, 0.6667, 0.3463], ["H", 0.8333, 0.0, 0.3463], ["H", 0.6667, 0.1667, 0.3463], ["H", 0.8333, 0.5, 0.3463], ["H", 0.0, 0.8333, 0.3463], ["H", 0.0, 0.3333, 0.3463], ["Si", 0.0052, 0.5029, 0.9993], ["Si", 0.1645, 0.8317, 0.0007], ["Si", 0.993, 0.9924, 0.9993], ["Si", 0.1663, 0.3338, 0.9983], ["Si", 0.3342, 0.6704, 0.0005], ["Si", 0.3309, 0.1666, 0.0006], ["Si", 0.4985, 0.5009, 1.0], ["Si", 0.6645, 0.8365, 0.9997], ["Si", 0.4969, 0.0006, 0.9999], ["Si", 0.6623, 0.3338, 0.0013], ["Si", 0.8319, 0.6609, 1.0], ["Si", 0.8332, 0.1712, 0.9977], ["C", 0.1671, 0.668, 0.0144], ["C", 0.3304, 0.0002, 0.0137], ["C", 0.1622, 0.164, 0.0126], ["C", 0.3322, 0.5002, 0.0133], ["C", 0.4998, 0.8358, 0.0143], ["C", 0.4965, 0.3341, 0.0144], ["C", 0.6659, 0.6677, 0.0129], ["C", 0.8318, 0.0028, 0.0129], ["C", 0.6657, 0.1676, 0.0133], ["C", 0.8339, 0.4969, 0.0139], ["C", 0.9971, 0.8298, 0.0139], ["C", 0.0007, 0.334, 0.0127], ["Si", 0.1665, 0.6667, 0.056], ["Si", 0.3328, 1.0, 0.0558], ["Si", 0.1656, 0.1662, 0.0552], ["Si", 0.333, 0.4998, 0.0555], ["Si", 0.5002, 0.8339, 0.0559], ["Si", 0.4993, 0.3336, 0.0561], ["Si", 0.6664, 0.6669, 0.0554], ["Si", 0.8331, 0.0009, 0.0552], ["Si", 0.6671, 0.1668, 0.0555], ["Si", 0.8338, 0.4994, 0.0557], ["Si", 0.9994, 0.8327, 0.0558], ["Si", 0.0, 0.3332, 0.0551], ["C", 0.1667, 0.5, 0.0696], ["C", 0.3333, 0.8333, 0.0696], ["C", 0.1667, 1.0, 0.0696], ["C", 0.3333, 0.3333, 0.0696], ["C", 0.5, 0.6667, 0.0696], ["C", 0.5, 0.1667, 0.0696], ["C", 0.6667, 0.5, 0.0696], ["C", 0.8333, 0.8333, 0.0696], ["C", 0.6667, 1.0, 0.0696], ["C", 0.8333, 0.3333, 0.0696], ["C", 0.0, 0.6667, 0.0696], ["C", 0.0, 0.1667, 0.0696], ["Si", 0.1667, 0.5, 0.1115], ["Si", 0.3333, 0.8333, 0.1115], ["Si", 0.1667, 1.0, 0.1115], ["Si", 0.3333, 0.3333, 0.1115], ["Si", 0.5, 0.6667, 0.1115], ["Si", 0.5, 0.1667, 0.1115], ["Si", 0.6667, 0.5, 0.1115], ["Si", 0.8333, 0.8333, 0.1115], ["Si", 0.6667, 1.0, 0.1115], ["Si", 0.8333, 0.3333, 0.1115], ["Si", 0.0, 0.6667, 0.1115], ["Si", 0.0, 0.1667, 0.1115], ["C", 0.1667, 0.6667, 0.1255], ["C", 0.3333, 0.0, 0.1255], ["C", 0.1667, 0.1667, 0.1255], ["C", 0.3333, 0.5, 0.1255], ["C", 0.5, 0.8333, 0.1255], ["C", 0.5, 0.3333, 0.1255], ["C", 0.6667, 0.6667, 0.1255], ["C", 0.8333, 0.0, 0.1255], ["C", 0.6667, 0.1667, 0.1255], ["C", 0.8333, 0.5, 0.1255], ["C", 0.0, 0.8333, 0.1255], ["C", 0.0, 0.3333, 0.1255], ["Si", 0.1667, 0.6667, 0.1673], ["Si", 0.3333, 0.0, 0.1673], ["Si", 0.1667, 0.1667, 0.1673], ["Si", 0.3333, 0.5, 0.1673], ["Si", 0.5, 0.8333, 0.1673], ["Si", 0.5, 0.3333, 0.1673], ["Si", 0.6667, 0.6667, 0.1673], ["Si", 0.8333, 0.0, 0.1673], ["Si", 0.6667, 0.1667, 0.1673], ["Si", 0.8333, 0.5, 0.1673], ["Si", 0.0, 0.8333, 0.1673], ["Si", 0.0, 0.3333, 0.1673], ["C", 1.0, 0.5, 0.1811], ["C", 0.1667, 0.8333, 0.1811], ["C", 0.0, 0.0, 0.1811], ["C", 0.1667, 0.3333, 0.1811], ["C", 0.3333, 0.6667, 0.1811], ["C", 0.3333, 0.1667, 0.1811], ["C", 0.5, 0.5, 0.1811], ["C", 0.6667, 0.8333, 0.1811], ["C", 0.5, 1.0, 0.1811], ["C", 0.6667, 0.3333, 0.1811], ["C", 0.8333, 0.6667, 0.1811], ["C", 0.8333, 0.1667, 0.1811], ["Si", 1.0, 0.5, 0.2231], ["Si", 0.1667, 0.8333, 0.2231], ["Si", 0.0, 0.0, 0.2231], ["Si", 0.1667, 0.3333, 0.2231], ["Si", 0.3333, 0.6667, 0.2231], ["Si", 0.3333, 0.1667, 0.2231], ["Si", 0.5, 0.5, 0.2231], ["Si", 0.6667, 0.8333, 0.2231], ["Si", 0.5, 1.0, 0.2231], ["Si", 0.6667, 0.3333, 0.2231], ["Si", 0.8333, 0.6667, 0.2231], ["Si", 0.8333, 0.1667, 0.2231], ["C", 0.1667, 0.6667, 0.2371], ["C", 0.3333, 0.0, 0.2371], ["C", 0.1667, 0.1667, 0.2371], ["C", 0.3333, 0.5, 0.2371], ["C", 0.5, 0.8333, 0.2371], ["C", 0.5, 0.3333, 0.2371], ["C", 0.6667, 0.6667, 0.2371], ["C", 0.8333, 0.0, 0.2371], ["C", 0.6667, 0.1667, 0.2371], ["C", 0.8333, 0.5, 0.2371], ["C", 0.0, 0.8333, 0.2371], ["C", 0.0, 0.3333, 0.2371], ["H", 0.1667, 0.6667, 0.2608], ["H", 0.3333, 0.0, 0.2608], ["H", 0.1667, 0.1667, 0.2608], ["H", 0.3333, 0.5, 0.2608], ["H", 0.5, 0.8333, 0.2608], ["H", 0.5, 0.3333, 0.2608], ["H", 0.6667, 0.6667, 0.2608], ["H", 0.8333, 0.0, 0.2608], ["H", 0.6667, 0.1667, 0.2608], ["H", 0.8333, 0.5, 0.2608], ["H", 0.0, 0.8333, 0.2608], ["H", 0.0, 0.3333, 0.2608], ["Ta", 0.6894, 0.7559, 0.7699], ["Ta", 0.9926, 0.807, 0.6658], ["O", 0.5637, 0.5163, 0.9061], ["O", 0.1637, 0.7274, 0.789], ["O", 0.6868, 0.8419, 0.6422], ["Ta", 0.4394, 0.8124, 0.8704], ["O", 0.535, 0.4849, 0.7008], ["O", 0.1751, 0.4288, 0.7786], ["O", 0.9614, 0.8907, 0.6988], ["O", 0.019, 0.5111, 0.963], ["La", 0.0843, 0.1341, 0.9271], ["Ta", 0.5209, 0.5241, 0.8656], ["O", 0.1137, 0.3446, 0.8926], ["O", 0.2903, 0.8098, 0.843], ["O", 0.25, 0.7149, 0.9041], ["Ta", 0.4637, 0.3309, 0.6725], ["O", 0.1519, 0.0135, 0.8437], ["La", 0.5639, 0.6994, 0.678], ["O", 0.0117, 0.9805, 0.6435], ["O", 0.2867, 0.2452, 0.6947], ["O", 0.5307, 0.7671, 0.9025], ["O", 0.1633, 0.341, 0.6458], ["O", 0.3273, 0.2734, 0.9088], ["La", 0.3591, 0.9711, 0.6791], ["O", 0.0856, 0.2011, 0.7415], ["La", 0.6365, 0.01, 0.93], ["O", 0.0448, 0.4675, 0.8354], ["O", 0.0854, 0.7332, 0.6917], ["O", 0.98, 0.7407, 0.8279], ["O", 0.8327, 0.6708, 0.6437], ["O", 0.6436, 0.3385, 0.9648], ["Ta", 0.4796, 0.2602, 0.8018], ["O", 0.9776, 0.9696, 0.9633], ["Ta", 0.9832, 0.3174, 0.8628], ["O", 0.888, 0.2413, 0.7752], ["La", 0.8996, 0.5137, 0.7999], ["O", 0.8162, 0.6863, 0.7656], ["O", 0.9744, 0.4829, 0.644], ["O", 0.5218, 0.2931, 0.7628], ["O", 0.9231, 0.1487, 0.8392], ["O", 0.6362, 0.7926, 0.7322], ["La", 0.0707, 0.7856, 0.7435], ["O", 0.3368, 0.6762, 0.9648], ["O", 0.3394, 0.1795, 0.9634], ["O", 0.1243, 0.9552, 0.7832], ["O", 0.3424, 0.1682, 0.6431], ["La", 0.065, 0.149, 0.7912], ["O", 0.1725, 0.3356, 0.9617], ["Ta", 0.1424, 0.7871, 0.9234], ["O", 0.35, 0.6729, 0.6437], ["O", 0.7989, 0.9183, 0.7955], ["O", 0.9532, 0.3105, 0.7045], ["O", 0.3149, 0.2832, 0.796], ["La", 0.3738, 0.1211, 0.8743], ["La", 0.3089, 0.5398, 0.9279], ["La", 0.8891, 0.8988, 0.8507], ["O", 0.9842, 0.5192, 0.7496], ["O", 0.6441, 0.3483, 0.6432], ["O", 0.5203, 0.87, 0.7762], ["O", 0.6921, 0.6579, 0.851], ["Ta", 0.033, 0.3685, 0.7452], ["La", 0.6801, 0.0735, 0.8062], ["O", 0.4924, 0.0028, 0.9641], ["O", 0.2196, 0.4786, 0.7222], ["O", 0.5218, 0.0155, 0.644], ["O", 0.4916, 0.4893, 0.643], ["La", 0.8393, 0.4195, 0.9309], ["O", 0.4028, 0.764, 0.7004], ["La", 0.7463, 0.2451, 0.675], ["La", 0.315, 0.6325, 0.8048], ["O", 0.4963, 0.4926, 0.9623], ["O", 0.5219, 0.2134, 0.692], ["La", 0.0429, 0.1551, 0.684], ["O", 0.4781, 0.354, 0.8455], ["O", 0.828, 0.6428, 0.9642], ["O", 0.5847, 0.8794, 0.8421], ["O", 0.3856, 0.5858, 0.8566], ["La", 0.7596, 0.7494, 0.9303], ["La", 0.1629, 0.5511, 0.6777], ["O", 0.6263, 0.0451, 0.7144], ["O", 0.6795, 0.3102, 0.8133], ["Ta", 0.4788, 0.3265, 0.9376], ["O", 0.4027, 0.0651, 0.8128], ["O", 0.1876, 0.9629, 0.9075], ["O", 0.8534, 0.1579, 0.6439], ["O", 0.6628, 0.8429, 0.9632], ["O", 0.8294, 0.181, 0.9609], ["O", 0.1656, 0.8444, 0.6418], ["O", 0.9534, 0.6701, 0.9112], ["Ta", 0.4936, 0.8863, 0.7341], ["Ta", 0.1708, 0.8761, 0.8168], ["O", 0.5158, 0.601, 0.7833], ["O", 0.3339, 0.9172, 0.7346], ["O", 0.4894, 0.9918, 0.8868], ["O", 0.1625, 0.8267, 0.964], ["O", 0.8283, 0.2936, 0.8845], ["La", 0.3601, 0.3812, 0.7428], ["O", 0.5688, 0.2584, 0.9121], ["O", 0.8803, 0.9576, 0.8992]]}, "structure_after_r2scan": {"lattice_angstrom": [[9.228, 5.328, 0.0], [-9.228, 5.328, 0.0], [0.0, 0.0, 45.143]], "sites_fractional": [["Si", 0.9956, 0.4956, 0.6084], ["Si", 0.1699, 0.8345, 0.6051], ["Si", 0.0026, 0.9972, 0.6065], ["Si", 0.1671, 0.3352, 0.6093], ["Si", 0.3383, 0.6678, 0.6077], ["Si", 0.3349, 0.1661, 0.6069], ["Si", 0.4979, 0.4975, 0.6062], ["Si", 0.6719, 0.8361, 0.6068], ["Si", 0.5074, 0.0026, 0.6079], ["Si", 0.6632, 0.3358, 0.6073], ["Si", 0.8307, 0.6639, 0.6063], ["Si", 0.8398, 0.1654, 0.6081], ["C", 0.1672, 0.6648, 0.5944], ["C", 0.3376, 0.0007, 0.5933], ["C", 0.1677, 0.1672, 0.5943], ["C", 0.333, 0.4995, 0.5935], ["C", 0.5035, 0.8351, 0.5935], ["C", 0.4984, 0.3323, 0.5923], ["C", 0.6661, 0.6653, 0.5933], ["C", 0.838, 0.0002, 0.5929], ["C", 0.6719, 0.1704, 0.5945], ["C", 0.8321, 0.4995, 0.5935], ["C", 0.9999, 0.8303, 0.5927], ["C", 0.0019, 0.3337, 0.5937], ["Si", 0.1666, 0.6657, 0.5518], ["Si", 0.3346, 0.0003, 0.5513], ["Si", 0.1666, 0.1673, 0.5518], ["Si", 0.3327, 0.4995, 0.5516], ["Si", 0.5005, 0.8337, 0.5516], ["Si", 0.4995, 0.333, 0.551], ["Si", 0.6663, 0.6662, 0.5513], ["Si", 0.8344, 0.0004, 0.5513], ["Si", 0.6679, 0.1676, 0.552], ["Si", 0.833, 0.4996, 0.5514], ["Si", 0.9995, 0.8325, 0.5509], ["Si", 0.0004, 0.3334, 0.5519], ["C", 0.1667, 0.5, 0.5375], ["C", 0.3333, 0.8333, 0.5375], ["C", 0.1667, 1.0, 0.5375], ["C", 0.3333, 0.3333, 0.5375], ["C", 0.5, 0.6667, 0.5375], ["C", 0.5, 0.1667, 0.5375], ["C", 0.6667, 0.5, 0.5375], ["C", 0.8333, 0.8333, 0.5375], ["C", 0.6667, 1.0, 0.5375], ["C", 0.8333, 0.3333, 0.5375], ["C", 0.0, 0.6667, 0.5375], ["C", 0.0, 0.1667, 0.5375], ["Si", 0.1667, 0.5, 0.4955], ["Si", 0.3333, 0.8333, 0.4955], ["Si", 0.1667, 1.0, 0.4955], ["Si", 0.3333, 0.3333, 0.4955], ["Si", 0.5, 0.6667, 0.4955], ["Si", 0.5, 0.1667, 0.4955], ["Si", 0.6667, 0.5, 0.4955], ["Si", 0.8333, 0.8333, 0.4955], ["Si", 0.6667, 1.0, 0.4955], ["Si", 0.8333, 0.3333, 0.4955], ["Si", 0.0, 0.6667, 0.4955], ["Si", 0.0, 0.1667, 0.4955], ["C", 0.1667, 0.6667, 0.4815], ["C", 0.3333, 0.0, 0.4815], ["C", 0.1667, 0.1667, 0.4815], ["C", 0.3333, 0.5, 0.4815], ["C", 0.5, 0.8333, 0.4815], ["C", 0.5, 0.3333, 0.4815], ["C", 0.6667, 0.6667, 0.4815], ["C", 0.8333, 0.0, 0.4815], ["C", 0.6667, 0.1667, 0.4815], ["C", 0.8333, 0.5, 0.4815], ["C", 0.0, 0.8333, 0.4815], ["C", 0.0, 0.3333, 0.4815], ["Si", 0.1667, 0.6667, 0.4397], ["Si", 0.3333, 0.0, 0.4397], ["Si", 0.1667, 0.1667, 0.4397], ["Si", 0.3333, 0.5, 0.4397], ["Si", 0.5, 0.8333, 0.4397], ["Si", 0.5, 0.3333, 0.4397], ["Si", 0.6667, 0.6667, 0.4397], ["Si", 0.8333, 0.0, 0.4397], ["Si", 0.6667, 0.1667, 0.4397], ["Si", 0.8333, 0.5, 0.4397], ["Si", 0.0, 0.8333, 0.4397], ["Si", 0.0, 0.3333, 0.4397], ["C", 1.0, 0.5, 0.4259], ["C", 0.1667, 0.8333, 0.4259], ["C", 0.0, 0.0, 0.4259], ["C", 0.1667, 0.3333, 0.4259], ["C", 0.3333, 0.6667, 0.4259], ["C", 0.3333, 0.1667, 0.4259], ["C", 0.5, 0.5, 0.4259], ["C", 0.6667, 0.8333, 0.4259], ["C", 0.5, 1.0, 0.4259], ["C", 0.6667, 0.3333, 0.4259], ["C", 0.8333, 0.6667, 0.4259], ["C", 0.8333, 0.1667, 0.4259], ["Si", 1.0, 0.5, 0.384], ["Si", 0.1667, 0.8333, 0.384], ["Si", 0.0, 0.0, 0.384], ["Si", 0.1667, 0.3333, 0.384], ["Si", 0.3333, 0.6667, 0.384], ["Si", 0.3333, 0.1667, 0.384], ["Si", 0.5, 0.5, 0.384], ["Si", 0.6667, 0.8333, 0.384], ["Si", 0.5, 1.0, 0.384], ["Si", 0.6667, 0.3333, 0.384], ["Si", 0.8333, 0.6667, 0.384], ["Si", 0.8333, 0.1667, 0.384], ["C", 0.1667, 0.6667, 0.37], ["C", 0.3333, 0.0, 0.37], ["C", 0.1667, 0.1667, 0.37], ["C", 0.3333, 0.5, 0.37], ["C", 0.5, 0.8333, 0.37], ["C", 0.5, 0.3333, 0.37], ["C", 0.6667, 0.6667, 0.37], ["C", 0.8333, 0.0, 0.37], ["C", 0.6667, 0.1667, 0.37], ["C", 0.8333, 0.5, 0.37], ["C", 0.0, 0.8333, 0.37], ["C", 0.0, 0.3333, 0.37], ["H", 0.1667, 0.6667, 0.3463], ["H", 0.3333, 0.0, 0.3463], ["H", 0.1667, 0.1667, 0.3463], ["H", 0.3333, 0.5, 0.3463], ["H", 0.5, 0.8333, 0.3463], ["H", 0.5, 0.3333, 0.3463], ["H", 0.6667, 0.6667, 0.3463], ["H", 0.8333, 0.0, 0.3463], ["H", 0.6667, 0.1667, 0.3463], ["H", 0.8333, 0.5, 0.3463], ["H", 0.0, 0.8333, 0.3463], ["H", 0.0, 0.3333, 0.3463], ["Si", 0.0044, 0.5021, 0.9993], ["Si", 0.1641, 0.8318, 0.0014], ["Si", 0.9927, 0.9933, 0.9996], ["Si", 0.1649, 0.332, 0.9984], ["Si", 0.3328, 0.6696, 0.0004], ["Si", 0.3305, 0.1662, 0.0004], ["Si", 0.4975, 0.4999, 0.9995], ["Si", 0.6644, 0.8367, 0.9996], ["Si", 0.4962, 0.9995, 0.9997], ["Si", 0.6635, 0.334, 0.0017], ["Si", 0.8322, 0.6612, 0.0], ["Si", 0.8321, 0.1708, 0.998], ["C", 0.1663, 0.6675, 0.0145], ["C", 0.3306, 0.0005, 0.0137], ["C", 0.1626, 0.1638, 0.0127], ["C", 0.3315, 0.4995, 0.0131], ["C", 0.4989, 0.8347, 0.0142], ["C", 0.4965, 0.3335, 0.0142], ["C", 0.6654, 0.667, 0.0127], ["C", 0.8316, 0.0027, 0.0132], ["C", 0.6645, 0.167, 0.0134], ["C", 0.834, 0.4973, 0.0141], ["C", 0.9968, 0.8303, 0.0141], ["C", 0.0004, 0.3337, 0.0128], ["Si", 0.1664, 0.6664, 0.056], ["Si", 0.3329, 0.0002, 0.0558], ["Si", 0.1656, 0.166, 0.0552], ["Si", 0.3329, 0.4997, 0.0553], ["Si", 0.5, 0.8337, 0.0557], ["Si", 0.4991, 0.3333, 0.056], ["Si", 0.6662, 0.6667, 0.0552], ["Si", 0.833, 0.0009, 0.0552], ["Si", 0.6667, 0.1665, 0.0554], ["Si", 0.834, 0.4994, 0.0558], ["Si", 0.9991, 0.8326, 0.0558], ["Si", 1.0, 0.3332, 0.0551], ["C", 0.1667, 0.5, 0.0696], ["C", 0.3333, 0.8333, 0.0696], ["C", 0.1667, 1.0, 0.0696], ["C", 0.3333, 0.3333, 0.0696], ["C", 0.5, 0.6667, 0.0696], ["C", 0.5, 0.1667, 0.0696], ["C", 0.6667, 0.5, 0.0696], ["C", 0.8333, 0.8333, 0.0696], ["C", 0.6667, 1.0, 0.0696], ["C", 0.8333, 0.3333, 0.0696], ["C", 0.0, 0.6667, 0.0696], ["C", 0.0, 0.1667, 0.0696], ["Si", 0.1667, 0.5, 0.1115], ["Si", 0.3333, 0.8333, 0.1115], ["Si", 0.1667, 1.0, 0.1115], ["Si", 0.3333, 0.3333, 0.1115], ["Si", 0.5, 0.6667, 0.1115], ["Si", 0.5, 0.1667, 0.1115], ["Si", 0.6667, 0.5, 0.1115], ["Si", 0.8333, 0.8333, 0.1115], ["Si", 0.6667, 1.0, 0.1115], ["Si", 0.8333, 0.3333, 0.1115], ["Si", 0.0, 0.6667, 0.1115], ["Si", 0.0, 0.1667, 0.1115], ["C", 0.1667, 0.6667, 0.1255], ["C", 0.3333, 0.0, 0.1255], ["C", 0.1667, 0.1667, 0.1255], ["C", 0.3333, 0.5, 0.1255], ["C", 0.5, 0.8333, 0.1255], ["C", 0.5, 0.3333, 0.1255], ["C", 0.6667, 0.6667, 0.1255], ["C", 0.8333, 0.0, 0.1255], ["C", 0.6667, 0.1667, 0.1255], ["C", 0.8333, 0.5, 0.1255], ["C", 0.0, 0.8333, 0.1255], ["C", 0.0, 0.3333, 0.1255], ["Si", 0.1667, 0.6667, 0.1673], ["Si", 0.3333, 0.0, 0.1673], ["Si", 0.1667, 0.1667, 0.1673], ["Si", 0.3333, 0.5, 0.1673], ["Si", 0.5, 0.8333, 0.1673], ["Si", 0.5, 0.3333, 0.1673], ["Si", 0.6667, 0.6667, 0.1673], ["Si", 0.8333, 0.0, 0.1673], ["Si", 0.6667, 0.1667, 0.1673], ["Si", 0.8333, 0.5, 0.1673], ["Si", 0.0, 0.8333, 0.1673], ["Si", 0.0, 0.3333, 0.1673], ["C", 1.0, 0.5, 0.1811], ["C", 0.1667, 0.8333, 0.1811], ["C", 0.0, 0.0, 0.1811], ["C", 0.1667, 0.3333, 0.1811], ["C", 0.3333, 0.6667, 0.1811], ["C", 0.3333, 0.1667, 0.1811], ["C", 0.5, 0.5, 0.1811], ["C", 0.6667, 0.8333, 0.1811], ["C", 0.5, 1.0, 0.1811], ["C", 0.6667, 0.3333, 0.1811], ["C", 0.8333, 0.6667, 0.1811], ["C", 0.8333, 0.1667, 0.1811], ["Si", 1.0, 0.5, 0.2231], ["Si", 0.1667, 0.8333, 0.2231], ["Si", 0.0, 0.0, 0.2231], ["Si", 0.1667, 0.3333, 0.2231], ["Si", 0.3333, 0.6667, 0.2231], ["Si", 0.3333, 0.1667, 0.2231], ["Si", 0.5, 0.5, 0.2231], ["Si", 0.6667, 0.8333, 0.2231], ["Si", 0.5, 1.0, 0.2231], ["Si", 0.6667, 0.3333, 0.2231], ["Si", 0.8333, 0.6667, 0.2231], ["Si", 0.8333, 0.1667, 0.2231], ["C", 0.1667, 0.6667, 0.2371], ["C", 0.3333, 0.0, 0.2371], ["C", 0.1667, 0.1667, 0.2371], ["C", 0.3333, 0.5, 0.2371], ["C", 0.5, 0.8333, 0.2371], ["C", 0.5, 0.3333, 0.2371], ["C", 0.6667, 0.6667, 0.2371], ["C", 0.8333, 0.0, 0.2371], ["C", 0.6667, 0.1667, 0.2371], ["C", 0.8333, 0.5, 0.2371], ["C", 0.0, 0.8333, 0.2371], ["C", 0.0, 0.3333, 0.2371], ["H", 0.1667, 0.6667, 0.2608], ["H", 0.3333, 0.0, 0.2608], ["H", 0.1667, 0.1667, 0.2608], ["H", 0.3333, 0.5, 0.2608], ["H", 0.5, 0.8333, 0.2608], ["H", 0.5, 0.3333, 0.2608], ["H", 0.6667, 0.6667, 0.2608], ["H", 0.8333, 0.0, 0.2608], ["H", 0.6667, 0.1667, 0.2608], ["H", 0.8333, 0.5, 0.2608], ["H", 0.0, 0.8333, 0.2608], ["H", 0.0, 0.3333, 0.2608], ["Ta", 0.7, 0.7573, 0.7666], ["Ta", 0.9962, 0.8044, 0.6658], ["O", 0.6187, 0.5042, 0.9102], ["O", 0.1818, 0.7173, 0.7893], ["O", 0.6874, 0.8413, 0.6423], ["Ta", 0.4494, 0.7941, 0.8714], ["O", 0.5433, 0.4857, 0.7004], ["O", 0.1842, 0.4277, 0.7815], ["O", 0.9826, 0.9001, 0.6988], ["O", 0.0169, 0.5098, 0.9628], ["La", 0.1055, 0.1282, 0.927], ["Ta", 0.5257, 0.493, 0.8717], ["O", 0.113, 0.3239, 0.8951], ["O", 0.2948, 0.7945, 0.8445], ["O", 0.2711, 0.7185, 0.9044], ["Ta", 0.471, 0.3322, 0.672], ["O", 0.1564, 0.9909, 0.8453], ["La", 0.561, 0.6969, 0.6773], ["O", 0.0111, 0.9779, 0.6433], ["O", 0.2946, 0.2433, 0.695], ["O", 0.5483, 0.7649, 0.9042], ["O", 0.1649, 0.3391, 0.6458], ["O", 0.359, 0.3043, 0.9051], ["La", 0.3625, 0.9748, 0.6795], ["O", 0.0976, 0.1992, 0.7433], ["La", 0.6431, 0.0216, 0.9299], ["O", 0.0292, 0.4389, 0.8417], ["O", 0.081, 0.7215, 0.6917], ["O", 0.9837, 0.7167, 0.827], ["O", 0.8326, 0.6692, 0.6444], ["O", 0.65, 0.3424, 0.9649], ["Ta", 0.4916, 0.2506, 0.803], ["O", 0.979, 0.9741, 0.9634], ["Ta", 0.9726, 0.2843, 0.867], ["O", 0.9019, 0.2412, 0.7777], ["La", 0.9166, 0.4834, 0.8011], ["O", 0.827, 0.6926, 0.7599], ["O", 0.9792, 0.4853, 0.6444], ["O", 0.5411, 0.2961, 0.7645], ["O", 0.9171, 0.1226, 0.8409], ["O", 0.645, 0.7992, 0.7296], ["La", 0.0777, 0.7743, 0.7443], ["O", 0.3311, 0.6736, 0.9646], ["O", 0.3386, 0.1802, 0.9627], ["O", 0.129, 0.9405, 0.7846], ["O", 0.3429, 0.1682, 0.6434], ["La", 0.0746, 0.1409, 0.7926], ["O", 0.1706, 0.3293, 0.9618], ["Ta", 0.1621, 0.7887, 0.9248], ["O", 0.3474, 0.6683, 0.6439], ["O", 0.809, 0.9121, 0.794], ["O", 0.9667, 0.3096, 0.7052], ["O", 0.3251, 0.2716, 0.7968], ["La", 0.3869, 0.1021, 0.8728], ["La", 0.3091, 0.5304, 0.9292], ["La", 0.8922, 0.8727, 0.8509], ["O", 0.9938, 0.5109, 0.7504], ["O", 0.6459, 0.3463, 0.6436], ["O", 0.5295, 0.8649, 0.7751], ["O", 0.6911, 0.6377, 0.8565], ["Ta", 0.0501, 0.3646, 0.7462], ["La", 0.6886, 0.0579, 0.8076], ["O", 0.4897, 0.9997, 0.9639], ["O", 0.2348, 0.4803, 0.7244], ["O", 0.5201, 0.0128, 0.6442], ["O", 0.4928, 0.4878, 0.6429], ["La", 0.8426, 0.4305, 0.9301], ["O", 0.4041, 0.7664, 0.7001], ["La", 0.7539, 0.2476, 0.6761], ["La", 0.3448, 0.6367, 0.8048], ["O", 0.4922, 0.4869, 0.9621], ["O", 0.5286, 0.2152, 0.6922], ["La", 0.0517, 0.1539, 0.6831], ["O", 0.4933, 0.3384, 0.8464], ["O", 0.8308, 0.6433, 0.9643], ["O", 0.5709, 0.8343, 0.8385], ["O", 0.3947, 0.5611, 0.8639], ["La", 0.7679, 0.7568, 0.931], ["La", 0.1648, 0.547, 0.6784], ["O", 0.6329, 0.0499, 0.7139], ["O", 0.6892, 0.2891, 0.8149], ["Ta", 0.4895, 0.3207, 0.9375], ["O", 0.4107, 0.0538, 0.8132], ["O", 0.2154, 0.9687, 0.9095], ["O", 0.8523, 0.1588, 0.6442], ["O", 0.6644, 0.8451, 0.9633], ["O", 0.8262, 0.1825, 0.9616], ["O", 0.1684, 0.8462, 0.6423], ["O", 0.9761, 0.6788, 0.9113], ["Ta", 0.5006, 0.8893, 0.7331], ["Ta", 0.1754, 0.8556, 0.8176], ["O", 0.5304, 0.597, 0.7803], ["O", 0.3416, 0.9222, 0.7344], ["O", 0.5212, 0.9878, 0.8812], ["O", 0.1629, 0.8289, 0.9649], ["O", 0.8224, 0.2604, 0.8907], ["La", 0.3756, 0.3731, 0.7436], ["O", 0.5575, 0.2197, 0.9148], ["O", 0.9055, 0.954, 0.8981]]}, "definitions": "The barrier for holes is the channel's valence edge less the insulator's, and that for electrons is the insulator's conduction edge less the channel's. By our own rule, the glass's valence edge passes over one filled level for every 20 anions, which in oxides usually puts it 0.2 to 0.7 eV under the highest, and with nitrogen can put it further. Its conduction edge passes over up to as many empty levels that are spread over fewer than ten atoms.", "run_times": ["r²SCAN and HSE06 on the channel's crystal (8 atoms): 8 s on 16 vCPUs (Intel Xeon).", "melt, quench and vibrations of the glass with PET-MAD, 6 runs (93 atoms): 707 to 1,874 s each on 4 vCPUs (AMD EPYC, Intel Xeon).", "r²SCAN relaxation of the glass in the DFT code, 6 runs (93 atoms): 169 to 746 s each on 16 vCPUs (AMD EPYC, Intel Xeon).", "levels of the glass in the DFT code, once with HSE06 and twice with dielectric-dependent PBE0, 6 runs (93 atoms): 213 to 417 s each on 16 vCPUs (AMD EPYC, Intel Xeon).", "melt and quench of the insulator on the channel with PET-MAD, 10 runs (267 atoms): 1,206 to 1,917 s each on 16 vCPUs (AMD EPYC).", "r²SCAN relaxation of the stack in the DFT code, 10 runs (363 atoms): 194 to 410 s each on 16 vCPUs (AMD EPYC, Intel Xeon)."]}